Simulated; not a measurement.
{"formula": "CaCu2O4", "space_group": "I4_1/a", "property": "self-trapping of a carrier as a small polaron", "of": {"carrier": "electron"}, "method": {"name": "r²SCAN supercell at one k-point, searched from several distortions in PBEsol, with the carrier's self-interaction avoided by taking its energy from an orbital of the distorted, neutral cell and its forces from a run with a twentieth of it", "program": "VASP 6.6.1, with our DFT code for the permittivities", "known_error": "In 34 cases in oxides and halides, of which only three were free holes, it agreed with measurement on whether a carrier traps itself."}, "notes": ["A starting distortion around a single atom was calculated for Cu, and for no other element.", "The remaining notes are on the crystal's structure and ground state.", "In our tests on oxides and fluorides of Cu or Ag that is beyond divalent, the gap in r²SCAN was typically 45 to 65% narrower than HSE06's, which may itself be too wide."], "caution": "The crystal's structure or ground state is in some doubt; see the notes after the results.", "values": {"trapping_energy_eV": 0.0}, "structure": {"origin_choice": 2, "cell": {"a": 5.706, "c": 9.391}, "sites": [["Ca", "4a", 0, 0.25, 0.125], ["Cu", "8d", 0, 0, 0.5], ["O", "16f", 0.1423, 0.0246, 0.3257]], "relaxed_in": "r²SCAN", "starting_structure": "a calculated one from the Materials Project"}, "ground_state": {"method": "r²SCAN", "program": "our DFT code", "energy_above_hull_meV_per_atom": 0, "magnetic_order": "none"}, "notes_on_the_results": {"notes": ["The supercell has 84 atoms, and its images lie 10.2 Å apart. In that cell, at one mean-value k-point, away from Γ, VASP relaxed two starting distortions with PBEsol, in which none bound the electron, and then the likeliest of them with r²SCAN. In r²SCAN, at that k-point, the undistorted cell's lowest empty orbital is 55% on Cu and 44% on O, counting only what lies within spheres about the atoms, which would miss much of it if it is s-like.", "No self-trapped electron was found. From the likeliest starting structure it spread too far to count as localised in both functionals, even when the forces that it exerts on the atoms were artificially increased. So the trapping energy is given as 0. A large polaron, wider than the cell, isn't ruled out.", "The remaining notes are on the crystal's structure and ground state.", "Learned potentials relaxed some other structures of this formula and put them higher, and DFT didn't calculate them, so one may still be lower."]}, "run_times": {"this_property": ["Our DFT code, r²SCAN single point (14 atoms, 4×4×4 k-mesh): 4 s on 4 vCPUs (AMD EPYC 9R45).", "Our DFT code, r²SCAN DFPT Γ-point phonons, permittivity and Born charges with their ground state (14 atoms, 144 k-points, further k-points of its own for the field's response): 92 s on 16 vCPUs (AMD EPYC).", "pydefect, finite-size charge corrections: 3 s on 4 vCPUs (AMD EPYC)."]}}